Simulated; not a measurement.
{"formula": "V3Mn", "space_group": "Pm-3n", "property": "orbital make-up of the electronic states", "method": {"name": "r²SCAN, with Löwdin's projections of the states", "program": "our DFT code", "known_error": "In our tests on 61 crystals, our DFT code and VASP agreed within 0.05 eV on a centre and 1 point on a share nine times in ten, but another choice of orbitals often changes a share by 10 to 60% of itself, and typically moves a centre by 0.1 eV, or by 0.3 for an early metal's d and 0.7 for a metal's p."}, "notes": ["Our DFT code projects the states on free atoms' orbitals, made orthogonal by Löwdin's method, and our own script averages over energy, so counts and shares are approximate.", "A shell's centre is the mean energy of the middle 80% of its filled states, over all its element's atoms, and its marks are the means around their 10% and 90% points. Its count includes its share of the bonds, so a formally empty shell has one too.", "Energies are from the Fermi level, and states are counted down to −12 eV, or −17 for V 3d. A shell may have gaps between its marks, so its centre is a mean and needn't be a level. Weight in a distant band can pull a mark far out, and the centre too.", "Densities of states are of both spins, and are converged to about 5%, except beside narrow peaks and in dips. Those at the Fermi level are averaged over about 0.1 eV, so beside a steep edge they take in its tail.", "The rest of the states lies in shells that aren't named, such as most elements' outer s, or in no orbital, as between the atoms. Most metals' empty p shells aren't projected on, so their neighbours' counts and shares take in part of that weight.", "The remaining notes are on the crystal's structure and ground state.", "r²SCAN can give a metal moments that are too large, or that the real one lacks, and can choose the wrong order."], "structure": {"cell": {"a": 4.709}, "sites": [["V", "6c", 0.25, 0, 0.5], ["Mn", "2a", 0, 0, 0]], "relaxed_in": "r²SCAN", "starting_structure": "a calculated one from the Alexandria database"}, "values": {"filled_shells": {"V 3d": {"electrons_per_atom": 4.0, "centre_eV": -1.59, "lower_mark_eV": -3.4, "upper_mark_eV": -0.4}, "Mn 3d": {"electrons_per_atom": 5.7, "centre_eV": -2.4, "lower_mark_eV": -3.6, "upper_mark_eV": -0.7}}, "states_at_the_fermi_level_per_eV_per_atom": 1.05, "mean_states_per_eV_per_atom_in_ranges_from_the_fermi_level": {"−1.5 to 0 eV": 1.55, "−0.3 to 0 eV": 0.82, "0 to 0.3 eV": 0.83, "0 to 1.5 eV": 1.02}, "shares_at_the_fermi_level_percent": {"V 3d": 61, "Mn 3d": 30, "the rest": 8}, "states_at_the_fermi_level_per_eV_per_atom_of_its_element": {"V 3d": 0.86, "Mn 3d": 1.27}}, "ground_state": {"method": "r²SCAN", "program": "our DFT code", "energy_above_hull_meV_per_atom": 56, "magnetic_order": "ferrimagnetic"}, "notes_on_the_results": {"notes": ["Within 1.5 eV of the Fermi level the density of states, per eV and atom and averaged over about 0.1 eV, is highest (2.34) at −1.10 eV. It stays above half of that from −1.63 to −0.38 eV, which reaches beyond those 1.5 eV. Within 1.5 eV of the Fermi level it is lowest (0.70) at −0.20 eV.", "The remaining notes are on the crystal's structure and ground state.", "Another structure of this formula, one from Alexandria in space group Immm, lies 39 meV per atom below the crystal."]}, "run_times": {"this_property": ["Our DFT code, r²SCAN single point with density of states (8 atoms, 8×8×8 k-mesh, 14×14×14 k-mesh for the density of states, spin-polarised): 25 s on 16 vCPUs (Intel Xeon)."]}}